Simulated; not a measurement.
{"formula": "Ca2Si3", "space_group": "Cmcm", "property": "electric field gradients and quadrupole couplings", "method": {"name": "r²SCAN", "program": "dft", "known_error": "In our tests on 74 crystals, 83 quadrupole couplings of various elements lay typically 10% from the measured ones, and within 25% four times in five, though small ones can be far off."}, "notes": ["The gradients are for atoms at rest. Vzz is the tensor's principal value of largest size. A coupling is the size of eQVzz/h, for the isotope's tabulated quadrupole moment Q (Stone, IAEA, INDC(NDS)-0833, 2021). A site's number counts its element's sites in the structure's order."], "caution": "Some of these results are doubtful; see the notes after them.", "values": {"sites": {"Ca1": {"Vzz_1e21_V_per_m2": -0.58, "asymmetry": 0.03, "Vzz_axis": "along c", "isotope": "43Ca", "quadrupole_coupling_size_MHz": 0.572, "highest_NQR_line_MHz": 0.123}, "Ca2": {"Vzz_1e21_V_per_m2": -0.6, "asymmetry": 0.84, "Vzz_axis": "along c", "isotope": "43Ca", "quadrupole_coupling_size_MHz": 0.594, "highest_NQR_line_MHz": 0.118}, "Si1": {"Vzz_1e21_V_per_m2": -2.99, "asymmetry": 0.48}, "Si2": {"Vzz_1e21_V_per_m2": -1.41, "asymmetry": 0.32}, "Si3": {"Vzz_1e21_V_per_m2": -3.02, "asymmetry": 0.32}}}, "structure": {"cell": {"a": 4.477, "b": 24.887, "c": 3.907}, "sites": [["Ca", "4c", 0, 0.0722, 0.25], ["Ca", "4c", 0, 0.7976, 0.25], ["Si", "4c", 0, 0.3808, 0.25], ["Si", "4c", 0, 0.4755, 0.25], ["Si", "4c", 0, 0.6738, 0.25]], "relaxed_in": "r²SCAN", "starting_structure": "a calculated one from the Alexandria database"}, "ground_state": {"method": "r²SCAN", "program": "dft", "energy_above_hull_meV_per_atom": 42, "magnetic_order": "none"}, "notes_on_the_results": {"notes": ["At Si1, Si2 and Si3, a coarser mesh of k-points may change the gradient by up to a quarter, or by 0.04 × 10²¹ V/m² where it is small.", "Where the asymmetry is near 1, Vzz's sign and axis say little."]}, "run_times": {"this_property": ["r²SCAN single point with electric field gradients, 2 runs (10 atoms): 10 s (880 k-points) and 15 s (1,904 k-points) on 16 vCPUs (AMD EPYC)."]}}